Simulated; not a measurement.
{"formula": "LuCuB5O10", "space_group": "Ibam", "property": "Bader charges", "method": {"name": "r²SCAN+U (U = 3 eV on Cu), with Bader's analysis of the density", "program": "our DFT code", "known_error": "In our tests on over 100 crystals, our DFT code's and VASP's mean charges of an element differed by 0.01 e in the median, and by about 0.3 e at most, in perchlorates, where our DFT code's match a calculation with all the electrons."}, "notes": ["Sites are numbered by element in the order of the structure's list, and are given only where an element's atoms differ by 0.05 e or more.", "A Bader charge is not an oxidation state: in a salt it's usually smaller, and in an alloy it also counts how the atoms share the space.", "Our own script averages the atoms' charges, and gives any maximum of the density on a bond between two like atoms of a non-metal or metalloid to those atoms.", "The remaining notes are on the crystal's structure and ground state.", "In our tests on ten oxides and oxychlorides of divalent Cu, the gap in r²SCAN with a U missed measured ones by 0.4 eV on average, and was from 1.0 too narrow to 0.4 too wide.", "r²SCAN+U can choose the wrong magnetic order, or give one to a crystal that really has none."], "caution": "The crystal's structure or ground state is in some doubt; see the notes after the results.", "structure": {"cell": {"a": 6.167, "b": 8.48, "c": 12.6}, "sites": [["Lu", "4a", 0, 0, 0.25], ["Cu", "4c", 0, 0, 0], ["B", "4b", 0.5, 0, 0.25], ["B", "16k", 0.1181, 0.3078, 0.0993], ["O", "8j", 0.1499, 0.3745, 0], ["O", "16k", 0.0643, 0.1555, 0.1121], ["O", "16k", 0.1512, 0.4054, 0.1862]], "relaxed_in": "r²SCAN+U (U = 3 eV on Cu)", "starting_structure": "a measured one from the Crystallography Open Database"}, "values": {"mean_charges_e": {"Lu": 2.32, "Cu": 1.29, "B": 2.44, "O": -1.58}, "charges_of_unlike_sites_e": {"O1": -1.63, "O2": -1.5, "O3": -1.63}, "mean_basin_volumes_Å3": {"Lu": 11.5, "Cu": 9.3, "B": 1.4, "O": 13.7}}, "ground_state": {"method": "r²SCAN+U", "program": "our DFT code", "energy_above_hull_meV_per_atom": 20, "magnetic_order": "ferromagnetic", "kind_of_order_is_decided_in_this_method": false}, "notes_on_the_results": {"notes": ["The remaining notes are on the crystal's structure and ground state.", "The crystal's relaxation began in space group Iba2 with 34 atoms in the primitive cell, and ended within 0.03 Å of the higher symmetry of space group Ibam.", "The magnetic order is undecided, since the lowest states are too close to rank with confidence.", "The gap depends on the order: in r²SCAN+U and on the same k-points, another state, with opposed spins and no net moment, has a gap that is 0.09 eV wider."]}, "run_times": {"this_property": ["Our DFT code, r²SCAN+U single point with Bader charges (34 atoms, 135 k-points, spin-polarised): 55 s on 16 vCPUs (AMD EPYC)."]}}